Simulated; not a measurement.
{"formula": "Ba2LaMoO6", "space_group": "C2/m", "property": "electric field gradients and quadrupole couplings", "method": {"name": "r²SCAN+U (U = 2.7 eV on Mo)", "program": "dft", "known_error": "In our tests on 74 crystals, none a known magnet or with a U, 83 quadrupole couplings lay typically 10% from the measured ones, but small ones can be far off, and in four salts with nearly degenerate d orbitals Fe's Mössbauer splittings were mostly 1.6 to 3 times too large."}, "notes": ["The gradients are for atoms at rest. Vzz is the tensor's principal value of largest size. A coupling is the size of eQVzz/h, for the isotope's tabulated quadrupole moment Q (Stone, IAEA, INDC(NDS)-0833, 2021). A site's number counts its element's sites in the structure's order.", "The gradients are those of the magnetic state, whose order, uneven filling of the orbitals or slight distortion can give a site a gradient or an asymmetry that the structure's symmetry forbids. Where it makes a site's atoms differ, the largest is given. An NQR line leaves out the hyperfine field of that order, which would split it.", "The remaining notes are on the crystal's structure and ground state.", "The gap in r²SCAN+U may be too narrow, but a U on Mo or W can also open a gap in a crystal that is really a metal.", "r²SCAN+U can choose the wrong magnetic order, or give one to a crystal that really has none.", "A U can give moments to a compound with one d electron that really has none, as it does the metal SrVO₃, and VO₂, whose ions really pair.", "With a U, an order of the d orbitals can distort a crystal far more than it really does."], "caution": "Some of these results are doubtful; see the notes after them.", "structure": {"cell": {"a": 10.435, "b": 6.107, "c": 6.168, "beta": 125.54}, "sites": [["Ba", "4i", 0.2471, 0, 0.7376], ["La", "2a", 0, 0, 0], ["Mo", "2d", 0, 0.5, 0.5], ["O", "4i", 0.2807, 0, 0.2126], ["O", "8j", 0.0385, 0.2666, 0.3105]], "relaxed_in": "r²SCAN+U (U = 2.7 eV on Mo)", "starting_structure": "a guess, made by putting other elements into another crystal's structure, and relaxing or resizing it with learned potentials"}, "values": {"sites": {"Ba": {"Vzz_1e21_V_per_m2": -3.56, "asymmetry": 0.29, "isotope": "137Ba", "quadrupole_coupling_size_MHz": 20.3, "highest_NQR_line_MHz": 10.3}, "La": {"Vzz_1e21_V_per_m2": -6.93, "asymmetry": 0.78, "Vzz_axis": "at 44° to its shortest bond (to O)", "isotope": "139La", "quadrupole_coupling_size_MHz": 34.5, "highest_NQR_line_MHz": 6.91}, "Mo": {"Vzz_1e21_V_per_m2": 5.74, "asymmetry": 0.15, "isotope": "95Mo", "quadrupole_coupling_size_MHz": 3.05, "highest_NQR_line_MHz": 0.912}, "O1": {"Vzz_1e21_V_per_m2": -1.04, "asymmetry": 0.86, "isotope": "17O", "quadrupole_coupling_size_MHz": 0.646, "highest_NQR_line_MHz": 0.175}, "O2": {"Vzz_1e21_V_per_m2": -1.81, "asymmetry": 0.93, "isotope": "17O", "quadrupole_coupling_size_MHz": 1.12, "highest_NQR_line_MHz": 0.3}}}, "ground_state": {"method": "r²SCAN+U", "program": "dft", "energy_above_hull_meV_per_atom": 16, "magnetic_order": "antiferromagnetic"}, "notes_on_the_results": {"notes": ["Where the asymmetry is near 1, Vzz's sign and axis say little.", "The remaining notes are on the crystal's structure and ground state.", "The crystal's relaxation began in space group Fm-3m with 10 atoms in the primitive cell, and didn't keep that symmetry.", "The electrons with a U may settle in several states, and this is the lowest that a search found in this cell."]}, "run_times": {"this_property": ["r²SCAN+U single point with electric field gradients (20 atoms, 108 k-points, spin-polarised): 31 s on 16 vCPUs (AMD EPYC)."]}}